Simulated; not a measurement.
{"formula": "VCoNiZn", "space_group": "F-43m", "property": "orbital make-up of the electronic states", "method": {"name": "r²SCAN, with Löwdin's projections of the states", "program": "our DFT code", "known_error": "In our tests on 61 crystals, our DFT code and VASP agreed within 0.05 eV on a centre and 1 point on a share nine times in ten, but another choice of orbitals often changes a share by 10 to 60% of itself, and typically moves a centre by 0.1 eV, or by 0.3 for an early metal's d and 0.7 for a metal's p."}, "notes": ["Our DFT code projects the states on free atoms' orbitals, made orthogonal by Löwdin's method, and our own script averages over energy, so counts and shares are approximate.", "A shell's centre is the mean energy of the middle 80% of its filled states, over all its element's atoms, and its marks are the means around their 10% and 90% points. Its count includes its share of the bonds, so a formally empty shell has one too.", "In our tests against measurement (in arXiv:1505.05245 and arXiv:2007.11150), r²SCAN put the d states of Zn and Cd 1.6 to 3.2 eV too high.", "Energies are from the Fermi level, and states are counted down to −12 eV, or −17 for V 3d and Zn 3d. A shell may have gaps between its marks, so its centre is a mean and needn't be a level. Weight in a distant band can pull a mark far out, and the centre too.", "Densities of states are of both spins, and are converged to about 5%, except beside narrow peaks and in dips. Those at the Fermi level are averaged over about 0.1 eV, so beside a steep edge they take in its tail.", "The rest of the states lies in shells that aren't named, such as most elements' outer s, or in no orbital, as between the atoms. Most metals' empty p shells aren't projected on, so their neighbours' counts and shares take in part of that weight.", "The remaining notes are on the crystal's structure and ground state.", "r²SCAN puts the magnetic metals Cr, Fe and Co too low in energy beside many of their compounds, so one that has been made can seem unstable, most of all where that element is among its competing phases.", "r²SCAN can give a metal moments that are too large, or that the real one lacks, and can choose the wrong order."], "structure": {"cell": {"a": 5.72}, "sites": [["V", "4a", 0, 0, 0], ["Co", "4c", 0.25, 0.25, 0.25], ["Ni", "4d", 0.75, 0.75, 0.75], ["Zn", "4b", 0.5, 0.5, 0.5]], "relaxed_in": "r²SCAN", "starting_structure": "a calculated one from the Alexandria database"}, "values": {"filled_shells": {"V 3d": {"electrons_per_atom": 4.1, "centre_eV": -2.22, "lower_mark_eV": -4.7, "upper_mark_eV": -0.4}, "Co 3d": {"electrons_per_atom": 7.9, "centre_eV": -2.37, "lower_mark_eV": -4.1, "upper_mark_eV": -1.0}, "Ni 3d": {"electrons_per_atom": 8.8, "centre_eV": -2.55, "lower_mark_eV": -4.0, "upper_mark_eV": -1.2}, "Zn 3d": {"electrons_per_atom": 9.9, "centre_eV": -7.33, "lower_mark_eV": -7.5, "upper_mark_eV": -6.7}}, "states_at_the_fermi_level_per_eV_per_atom": 0.26, "mean_states_per_eV_per_atom_in_ranges_from_the_fermi_level": {"−1.5 to 0 eV": 0.86, "−0.3 to 0 eV": 0.42, "0 to 0.3 eV": 0.21, "0 to 1.5 eV": 0.97}, "shares_at_the_fermi_level_percent": {"V 3d": 60, "Ni 3d": 15, "Co 3d": 13, "Zn 3d": 1, "the rest": 12}, "states_at_the_fermi_level_per_eV_per_atom_of_its_element": {"V 3d": 0.64, "Co 3d": 0.13, "Ni 3d": 0.16, "Zn 3d": 0.007}}, "ground_state": {"method": "r²SCAN", "program": "our DFT code", "energy_above_hull_meV_per_atom": 25, "magnetic_order": "ferromagnetic"}, "notes_on_the_results": {"notes": ["Within 1.5 eV of the Fermi level the density of states, per eV and atom and averaged over about 0.1 eV, is highest (2.11) at +0.80 eV. It stays above half of that from +0.53 to +1.03 eV. Within 1.5 eV of the Fermi level it is lowest (0.20) at +0.15 eV."]}, "run_times": {"this_property": ["Our DFT code, r²SCAN single point with density of states (4 atoms, 11×11×11 k-mesh, 20×20×20 k-mesh for the density of states, spin-polarised): 71 s on 4 vCPUs (Intel Xeon)."]}}